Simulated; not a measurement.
{"step": "cyclo[C(CH2CH3)(SiI3)CHCHCHCH]* → (EtCp)* + SiI3*", "abbreviations": {"EtCp": "ethylcyclopentadienyl, C7H9"}, "face": "NiSi₂(111)", "about": "Part of a network of reactions for the thermal atomic layer deposition of NiSi2 on itself. The slab was cut from the crystal at rev-vdW-DF2's lattice (a = 5.437 Å), and is 10.9 Å thick, with its lowest 50% of atoms held and Si outermost. In rev-vdW-DF2 it had the lowest surface energy of 18 endings of 9 low-index faces that aren't polar, each in its smallest cell, at chemical potentials midway between those of the film's equilibria with its two neighbouring solids. In rev-vdW-DF2's tests of this slab with Cl, CO and an adatom, a finer k-mesh than the energies' moved an energy of adsorption by up to 0.02 eV (2.5%), a wider cell (where the site was the same) by 0.009 eV (1.1%), and more held layers by 0.01 eV (1.2%), where the percentages are of those energies' mean size.", "method": "Plane-wave PAW DFT in our DFT code. rev-vdW-DF2 made the structures and vibrations, from starts that learned potentials proposed, and r²SCAN+rVV10, optB88-vdW and RPBE are single points on those structures. optB88-vdW is close kin to rev-vdW-DF2, so their agreement shows little, and RPBE has no dispersion, so it binds large fragments too weakly. A star marks what is adsorbed. Each fragment is alone in its cell on a clean face, where a film that grows is crowded and rough. Energies are electronic, with no zero-point energy unless they say so. The slab is Ni48Si96, with its lowest 72 atoms held, in a cell of 1.54 nm² by 30 Å, with a dipole correction. Its k-mesh is 2×2 shifted for structures and 2×2 shifted for energies, which are extrapolated from a Gaussian smearing of 0.2 eV. Each energy had a search for lower electronic states. rev-vdW-DF2's also tested for a magnet, and the other methods have spin only where it found one. Wavenumbers are with the slab held still, so by the reduced mass the stretch of a bond to one of its atoms is too low, by up to about half where that atom is much the lighter. Reactants and products are each at their lowest found, and apart, from runs that aren't among those timed here. For a metal complex that any cycle doses, a whole silane, H2, O2, O3 and N2O, that is only among the forms in which it lands from the gas. Free molecules and solids were relaxed in rev-vdW-DF2 too, in cells and meshes of their own, and each method has one cutoff for them and the slab. Atoms count as bonded within 1.22 times the sum of their covalent radii plus 0.1 Å, and hollows of different stacking aren't told apart.", "search": "The learned potential PET-MAD began 18 scans and 40 guesses with the bonds half made, and refined the lowest, which it also tried at 24 other places. Another learned potential climbed from 32 copies of the lowest tops. DFT tried 4 of the lowest paths, and a lower one may exist. Moves between sites and conformers are taken to be faster than the step. One calculator jumped between all these structures, which is the likely cause of any warning on its trajectory's energy.", "known_errors": ["Against 15 barriers of small molecules on Ru, Rh, Ir and NiAl, derived from measurements (three are those of functionals that match molecular beams, one of them RPBE), the mean absolute error was 0.41 eV (46% of the mean size) in rev-vdW-DF2, 0.50 (55%) in r²SCAN+rVV10, 0.35 (39%) in optB88-vdW and 0.16 (18%) in RPBE. On average rev-vdW-DF2 put the 7 from the gas 0.56 eV (77%) too low, the 5 splittings on the surface 0.29 eV (31%) too low and the 3 recombinations 0.28 eV (22%) too high. In rev-vdW-DF2, 29 differences between them of over 0.2 eV (0.87 on average) were 58% off, and 86% had the right sign. So rev-vdW-DF2 missed our pass mark (0.2 eV and 25%, with differences under 50% off and 85% right in sign). RPBE met it. Trends between faces are barely tested. No measured case had a halogen, a precursor or a large ligand, or was on Mo or a silicide.", "A random 162 steps were searched again on PET-MAD alone, about three times as hard and from another seed. In rev-vdW-DF2 its top was over 0.1 eV lower (about 14% of a typical barrier) in 24, and that much higher in 11. Only 10 of the lower ones were converged saddles that lead to the products, and those were at most 0.5 eV lower.", "As a test of the program alone, VASP made r²SCAN+rVV10 single points on the same structures for 1099 steps of smaller fragments without spin. Its barriers differed from our DFT code's by a mean 0.004 eV (0.6% of their mean size), and by at most 0.03."], "outcome": "The top is a saddle that was converged on DFT's forces, with a negative curvature along its mode. DFT relaxations from its two sides gave the structures before and after it. Those could stop at 0.05 eV/Å, so either may be a shelf and no true minimum.", "top_above_the_reactants_eV": {"rev-vdW-DF2": 0.81, "r²SCAN+rVV10": 1.06, "optB88-vdW": 0.79, "RPBE": 0.77, "range": "0.29 eV, 34% of their mean size (0.27 eV without RPBE)"}, "top_above_the_free_molecule_eV": {"rev-vdW-DF2": -0.27, "r²SCAN+rVV10": -0.15, "optB88-vdW": -0.45, "RPBE": 1.27, "range": "1.72 eV, 321% of their mean size (0.30 eV without RPBE)", "signs": "differ, but only by RPBE's"}, "reaction_energy_eV": {"rev-vdW-DF2": -1.16, "r²SCAN+rVV10": -1.18, "optB88-vdW": -1.19, "RPBE": -1.16, "range": "0.03 eV, 3% of their mean size (0.03 eV without RPBE)", "signs": "agree"}, "rates": {"about": "By transition-state theory, at kT/h over the highest in free energy of the top and the two sides, with no tunnelling, diffusion or count of equivalent paths. Where two fragments meet, a constant is per site, and is to be multiplied by both coverages. The adsorbate's atoms vibrate harmonically on a rigid slab, with imaginary modes and those under 50 cm⁻¹ raised to that, which understates the entropy of what is loosely bound.", "°C": [200, 300, 400], "forward": {"rev-vdW-DF2_zero_point_change_to_the_top_eV": -0.06, "rev-vdW-DF2_prefactor_over_the_top_at_300_°C_per_s": "4.7e+13", "log10_rate_constant_per_s": {"rev-vdW-DF2": [5.6, 7.1, 8.1], "r²SCAN+rVV10": [3.0, 4.9, 6.3], "optB88-vdW": [5.9, 7.3, 8.3], "RPBE": [6.0, 7.4, 8.4], "range": [3.0, 2.5, 2.1], "range_without_RPBE": [2.9, 2.4, 2.0]}}, "backward": {"rev-vdW-DF2_zero_point_change_to_the_top_eV": -0.04, "rev-vdW-DF2_prefactor_over_the_top_at_300_°C_per_s": "1.5e+12", "log10_rate_constant_per_s": {"rev-vdW-DF2": [-8.5, -4.9, -2.3], "r²SCAN+rVV10": [-11.3, -7.2, -4.3], "optB88-vdW": [-8.4, -4.8, -2.3], "RPBE": [-8.0, -4.5, -2.0], "range": [3.3, 2.7, 2.3], "range_without_RPBE": [2.9, 2.4, 2.0]}}, "from_the_gas": {"about": "Of an ideal gas that is trapped at every collision, and then either leaves or takes this step, on 15 sites a nm².", "collisions_per_site_and_s_at_10_Pa": [3600.0, 3300.0, 3000.0], "log10_chance_per_collision": {"rev-vdW-DF2": [-3.3, -3.8, -4.0], "r²SCAN+rVV10": [-4.6, -4.8, -4.9], "optB88-vdW": [-1.5, -2.2, -2.7], "RPBE": [-19.8, -17.3, -15.6], "range": [18.3, 15.1, 12.9], "range_without_RPBE": [3.1, 2.6, 2.2]}}}, "in_rev-vdW-DF2": {"apart": {"cyclo[C(CH2CH3)(SiI3)CHCHCHCH]*": "C to 1 Si (×2)", "(EtCp)*": "C to 1 Si", "SiI3*": "Si to 1 Si"}, "along_the_path": {"before": {"eV_against_the_top_on_the_structures_mesh": -0.81, "parting_C8–Si9_Å": 1.94, "bonded": "C to 1 Si (×2)"}, "top": {"eV_against_the_top_on_the_structures_mesh": 0.0, "parting_C8–Si9_Å": 2.74, "bonded": "I to 1 Si; C to 1 Si (×2)"}, "after": {"eV_against_the_top_on_the_structures_mesh": -1.2, "parting_C8–Si9_Å": 7.13, "bonded": "I to 1 Si (×3); C to 1 Si"}}, "at_the_top": {"bonds_to_the_slab_Å": {"I10–Si(s)": [2.93], "C17–Si(s)": [2.02], "C19–Si(s)": [2.05]}, "own_bonds_Å": {"C1–C5": 1.52, "C5–C8": 1.49, "Si9–I10": 2.76, "Si9–I11": 2.53, "Si9–I12": 2.57, "C8–C13": 1.44, "C13–C15": 1.37, "C15–C17": 1.47, "C8–C19": 1.48, "C17–C19": 1.55}, "bader_charge_e": -1.05, "bader_charges_e": {"C1": 0.03, "C5": 0.03, "C8": -0.05, "Si9": 0.86, "I10": -0.33, "I11": -0.42, "I12": -0.41, "C13": -0.02, "C15": -0.02, "C17": -0.52, "C19": -0.48}, "work_function_eV": {"clean": 4.74, "with_it": 4.83}, "largest_move_of_a_slab_atom_Å": 0.25, "wavenumbers_cm-1": "99i 9 13 23 32 41 44 53 68 72 80 102 120 149 164 195 207 266 273 292 325 326 448 549 616 629 746 771 791 847 852 920 936 968 972 1022 1026 1051 1087 1143 1179 1217 1224 1252 1340 1367 1371 1397 1444 1449 1485 2793 2912 2919 2947 2959 3008 3022 3095 3127", "structure_Å": "C1 0.00 0.00 4.33; H2 0.85 -0.65 4.61; H3 -0.74 -0.05 5.15; H4 0.37 1.03 4.28; C5 -0.62 -0.40 3.00; H6 0.15 -0.31 2.20; H7 -1.40 0.32 2.70; C8 -1.13 -1.80 2.89; Si9 -3.33 -1.27 4.44; I10 -4.33 0.78 2.89; I11 -3.93 -0.50 6.77; I12 -5.06 -3.10 3.88; C13 -0.40 -2.93 3.39; H14 0.38 -2.87 4.14; C15 -0.85 -4.08 2.80; H16 -0.47 -5.08 3.02; C17 -1.93 -3.82 1.84; H18 -2.88 -4.27 2.18; C19 -2.03 -2.27 1.82; H20 -3.07 -1.93 1.90; Si(s) -5.00 0.74 0.04; Si(s) -1.71 -4.78 0.08; Si(s) -1.71 -1.33 0.03"}}, "notes": ["cyclo[C(CH2CH3)(SiI3)CHCHCHCH]* is taken as it lands from the gas, with no full bond from its Si to the slab. A form with one may be much lower, and may be the one in which it lands on another face.", "Whatever has over nine atoms other than H is in a wider cell than the rest. Each energy is taken against its own cell's clean slab.", "In RPBE the reactant lies above the free molecule at this structure, so that method's rates here mean little."], "run_times": ["a search for a fragment's poses with the learned potential PET-MAD (164 atoms): 1,626 s on 16 vCPUs (AMD EPYC).", "a search for a step's saddles with the learned potential PET-MAD (164 atoms): 2,419 s on 16 vCPUs (Intel Xeon).", "rev-vdW-DF2 search for a saddle and its ends in our DFT code, with the learned potential PET-MAD choosing the steps, 2 runs (164 atoms): 1,121 to 4,528 s each on 16 vCPUs (AMD EPYC, Intel Xeon).", "rev-vdW-DF2 relaxation of a slab in our DFT code (144 atoms): 56 s on 16 vCPUs (AMD EPYC).", "rev-vdW-DF2 single point on a slab in our DFT code, with a search for lower electronic states, 3 runs (144 to 164 atoms): 43 to 505 s each on 16 vCPUs (AMD EPYC).", "r²SCAN+rVV10 single point on a slab in our DFT code, with a search for lower electronic states, 2 runs (144 to 164 atoms): 229 to 335 s each on 16 vCPUs (AMD EPYC).", "optB88-vdW single point on a slab in our DFT code, with a search for lower electronic states, 2 runs (144 to 164 atoms): 49 to 67 s each on 16 vCPUs (AMD EPYC).", "RPBE single point on a slab in our DFT code, with a search for lower electronic states, 2 runs (144 to 164 atoms): 35 to 176 s each on 16 vCPUs (AMD EPYC, Intel Xeon).", "searches for saddles and their ends with a learned potential, and not DFT (164 atoms): 35 s on one shared H100.", "rev-vdW-DF2 force constants of an adsorbate by finite differences in our DFT code, 4 runs (164 atoms): 886 to 2,635 s each on 16 vCPUs (AMD EPYC, Intel Xeon)."]}